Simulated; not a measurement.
{"formula": "MgHf4Zn5", "space_group": "P4/mmm", "property": "relaxed structure and formation energy", "method": {"name": "r²SCAN", "program": "dft", "known_error": "On alloys and other crystals with few anions or none in our tests, it missed measured formation enthalpies by 0.05 eV per atom and volumes by 1.5% on average. Its competing phases and elements may have used any of our builds. Put on one zero, their energies agreed within 0.13 meV per atom in nine of ten, but about one magnetic run in fifty ended in another state."}, "notes": ["The values with spin–orbit coupling rest on a further run, with no atom moved. All the others leave it out.", "The hull is built from a list of measured and predicted phases of these elements, in the same method. Most of those were relaxed by a learned potential and then loosely by DFT, which in a few left the potential's cell as it was.", "In our tests the cohesive energies of 22 transition metals missed by 0.4 eV per atom on average, and a compound carries its elements' errors in proportion.", "The states at the Fermi level are averaged over about 0.1 eV.", "A label such as Hf1 counts that element's sites, in the structure's order.", "The formation energy is relative to hcp Mg, hcp Hf and hcp Zn.", "Our list of phases has no other structure of this formula, so none was compared."], "structure": {"cell": {"a": 3.261, "c": 16.537}, "sites": [["Mg", "1a", 0, 0, 0], ["Hf", "2g", 0, 0, 0.1979], ["Hf", "2g", 0, 0, 0.4002], ["Zn", "1d", 0.5, 0.5, 0.5], ["Zn", "2h", 0.5, 0.5, 0.0995], ["Zn", "2h", 0.5, 0.5, 0.3011]], "relaxed_in": "r²SCAN", "before_relaxation": {"source": "a calculated one from the Alexandria database", "space_group": "P4/mmm", "cell": {"a": 3.299, "c": 16.534}, "sites": [["Mg", "1a", 0, 0, 0], ["Hf", "2g", 0, 0, 0.1981], ["Hf", "2g", 0, 0, 0.4002], ["Zn", "1d", 0.5, 0.5, 0.5], ["Zn", "2h", 0.5, 0.5, 0.0996], ["Zn", "2h", 0.5, 0.5, 0.3011]]}}, "values": {"formation_energy_eV_per_atom": -0.186, "energy_above_hull_meV_per_atom": 48, "cohesive_energy_eV_per_atom": 3.64, "band_gap_eV": 0.0, "states_at_fermi_level_per_eV_per_atom": 0.35, "unenhanced_sommerfeld_coefficient_mJ_per_K2_per_mol_of_atoms": 0.82, "density_g_per_cm3": 10.06, "volume_Å3_per_atom": 17.59, "magnetic_order": "none", "formation_energy_with_spin_orbit_eV_per_atom": -0.187, "band_gap_with_spin_orbit_eV": 0.0, "states_at_fermi_level_with_spin_orbit_per_eV_per_atom": 0.33, "dimensions_of_bonding": 3, "is_polar": false, "nearest_neighbours_Å": {"Hf–Zn": 2.82, "Mg–Zn": 2.83}, "neighbours": {"Mg": "8 Zn at 2.83 Å, 4 Mg at 3.26 Å and 2 Hf at 3.27 Å", "Hf1": "8 Zn (4 at 2.82 and 4 at 2.87 Å), 5 Hf (4 at 3.26 and 1 at 3.35 Å) and 1 Mg at 3.27 Å", "Hf2": "8 Zn (4 at 2.83 and 4 at 2.84 Å) and 6 Hf (4 at 3.26, 1 at 3.30 and 1 at 3.35 Å)", "Zn1": "8 Hf at 2.84 Å and 6 Zn (4 at 3.26 and 2 at 3.29 Å)", "Zn2": "4 Hf at 2.82 Å, 4 Mg at 2.83 Å and 6 Zn (4 at 3.26, 1 at 3.29 and 1 at 3.33 Å)", "Zn3": "8 Hf (4 at 2.83 and 4 at 2.87 Å) and 6 Zn (4 at 3.26, 1 at 3.29 and 1 at 3.33 Å)"}, "lowest_mixture_of_other_formulas": [{"formula": "Hf6Zn7", "space_group": "R-3m", "share_of_atoms": 0.78, "formation_energy_eV_per_atom": -0.256, "structure_is_from": "OQMD"}, {"formula": "HfZn2", "space_group": "Fd-3m", "share_of_atoms": 0.12, "formation_energy_eV_per_atom": -0.288, "structure_is_from": "the Materials Project"}, {"formula": "Mg", "share_of_atoms": 0.1}], "energy_above_that_mixture_meV_per_atom": 48}, "notes_on_the_results": {"notes": ["DFT reaches this structure both by itself and after a learned potential has taken the relaxation's first steps. No distortion of lower symmetry was looked for, except any that an order of spins or orbitals brings, so the crystal may be unstable against one.", "No lower state came from starting with parallel or opposed spins."]}, "run_times": {"relaxation_and_ground_state": ["The learned potential PET-MAD, first guess at the structure, which DFT may not use (10 atoms): 10 s on 4 vCPUs (AMD EPYC).", "r²SCAN single point, 8 runs (10 atoms): from 17 s (50 k-points, spin-polarised) to 48 s (256 k-points, spin-polarised, light settings) on 4 vCPUs (Intel Xeon), summing to 3.6 min.", "r²SCAN single point, 5 runs (20 atoms, 128 k-points, spin-polarised, light settings): 9 to 29 s each on 16 vCPUs, summing to 86 s.", "r²SCAN relaxation, 2 runs (10 atoms): 5 s (256 k-points, 3 steps) and 20 s (288 k-points, 8 steps) on 16 vCPUs.", "r²SCAN relaxation (10 atoms, 98 k-points, 4 steps): 14 s on 4 vCPUs (Intel Xeon).", "r²SCAN single point with band energies (10 atoms, 288 k-points, bands at 141 k-points): 12 s on 16 vCPUs (Intel Xeon).", "r²SCAN single point with density of states (10 atoms, 98 k-points, 784-point k-mesh for the density of states): 25 s on 4 vCPUs (Intel Xeon).", "r²SCAN+SOC single point with density of states (10 atoms, 98 k-points, 784-point k-mesh for the density of states): 35 s on 16 vCPUs (Intel Xeon).", "Together these used 60 vCPU-minutes."]}}